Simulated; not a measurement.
{"formula": "NbFe4Pt", "space_group": "F-43m", "property": "magnetocrystalline anisotropy and orbital moments", "method": {"name": "r²SCAN with spin–orbit coupling, by second variation with a local stand-in for r²SCAN's exchange–correlation kernel in the spins' response", "program": "dft", "known_error": "We haven't tested its orbital moments against measurements."}, "notes": ["Orbital moments are means over a site's atoms, within atomic spheres, in second variation, and positive where parallel to the atom's spin.", "The finest k-mesh has 512 points, with 55 empty bands and a smearing of 0.1 eV.", "The remaining notes are on the crystal's structure and ground state.", "r²SCAN puts the magnetic metals Cr, Fe and Co too low in energy beside many of their compounds, so one that has been made can seem unstable, most of all where that element is among its competing phases.", "r²SCAN can give a metal moments that are too large, or that the real one lacks, and can choose the wrong order."], "structure": {"cell": {"a": 6.804}, "sites": [["Nb", "4a", 0, 0, 0], ["Fe", "16e", 0.6258, 0.6258, 0.6258], ["Pt", "4c", 0.25, 0.25, 0.25]], "relaxed_in": "r²SCAN", "starting_structure": "a calculated one from the Open Quantum Materials Database"}, "values": {"anisotropy_constant_MJ_per_m3": null, "spin_magnetisation_T": 1.36, "orbital_moments_μB": {"spins along a": {"Nb": -0.04, "Fe": 0.06, "Pt": 0.091}}}, "ground_state": {"method": "r²SCAN", "program": "dft", "energy_above_hull_meV_per_atom": 48, "magnetic_order": "ferrimagnetic"}, "notes_on_the_results": {"notes": ["Spin–orbit coupling is added to the collinear state by second variation. In r²SCAN the spin moments within atomic spheres are Nb −0.81, Fe 2.60, Pt 0.25 μB.", "The crystal and its order are cubic, so to second order in the coupling no direction is favoured. The fourth-order constant that is left isn't calculated. In a metal it is usually some hundredths of a MJ/m³, but can be much more where an atom has a large orbital moment."]}, "run_times": {"this_property": ["r²SCAN single point with force-theorem magnetic anisotropy (6 atoms, 8×8×8 k-mesh, spin-polarised): 42 s on 4 vCPUs (AMD EPYC)."]}}